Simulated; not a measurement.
{"formula": "WC", "space_group": "P-6m2", "property": "Raman spectrum", "method": {"name": "harmonic modes at Γ, from force constants by perturbation theory in r²SCAN", "program": "The DFT code, with our own scripts for the modes and their symmetries", "known_error": "In our tests on 8 metals, half of 23 measured Raman lines were met within 2.1%, but three were 13 to 15% off."}, "notes": ["The lines' areas aren't calculated.", "The k-points can move a metal's low modes far: in our tests a denser mesh raised one by half in one metal, and made a large imaginary one real in another.", "The values leave out spin–orbit coupling."], "caution": "Some of these results are doubtful; see the notes after them.", "values": {"lines_allowed_by_symmetry": 1, "strongest_line_cm-1": 619, "strongest_line_percent_of_area": null, "strongest_line_efficiency_1e-9_per_cm_per_sr": null, "total_efficiency_1e-9_per_cm_per_sr": null, "lines": [{"frequency_cm-1": 619, "symmetry": "E′", "kinetic_energy_and_motion": "C 94%"}], "optical_modes_by_where_symmetry_allows_them": {"infrared": "A2″", "Raman and infrared": "E′"}}, "structure": {"cell": {"a": 2.912, "c": 2.836}, "sites": [["W", "1a", 0, 0, 0], ["C", "1d", "1/3", "2/3", 0.5]], "relaxed_in": "r²SCAN", "starting_structure": "a measured one from the Crystallography Open Database"}, "ground_state": {"method": "r²SCAN", "program": "dft", "energy_above_hull_meV_per_atom": 0, "magnetic_order": "none"}, "notes_on_the_results": {"notes": ["In r²SCAN the crystal has no gap, so any laser would be in resonance.", "A separate calculation of its harmonic spectrum, by frozen waves, found no imaginary mode at its own wavevectors."]}, "run_times": {"this_property": ["r²SCAN DFPT Γ-point phonons with their ground state (2 atoms, 11,132 k-points): 31 s on 16 vCPUs (AMD EPYC)."]}}